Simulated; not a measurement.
{"formula": "CuBeP", "space_group": "P4/nmm", "property": "effective masses", "method": {"name": "r²SCAN without spin–orbit coupling or phonons, as the bare bands' conductivity masses, averaged over each edge's carriers at 300 K", "program": "The DFT code and BoltzTraP2 26.3.1", "known_error": "In our tests against HSE06 with spin–orbit coupling, r²SCAN's mean masses were 8% off for the electrons of 12 semiconductors and 13% off for the holes of nine, which were mostly too light."}, "notes": ["A carrier's mass is the harmonic mean over directions.", "The distance to the next band is the least at one k-point, among the states within 0.1 eV of the edge.", "Spin–orbit coupling splits a degenerate valence top, and can make the holes' density-of-states mass lighter."], "values": {"electron_mass_mₑ": 0.43, "electron_masses_by_direction_mₑ": {"in the ab plane": 0.31, "along c": 2.2}, "electron_density_of_states_mass_mₑ": 0.58, "effective_density_of_conduction_states_at_300_K_per_cm3": 1.1e+19, "conduction_bottom_at": "Z", "distance_to_the_next_conduction_band_eV": 0.75, "hole_mass_mₑ": 0.22, "hole_masses_by_direction_mₑ": {"in the ab plane": 0.23, "along c": 0.21}, "hole_density_of_states_mass_mₑ": 0.48, "effective_density_of_valence_states_at_300_K_per_cm3": 8.4e+18, "valence_top_at": "Γ", "distance_to_the_next_valence_band_eV": 0.0}, "structure": {"origin_choice": 2, "cell": {"a": 3.728, "c": 5.385}, "sites": [["Cu", "2a", 0.75, 0.25, 0], ["Be", "2b", 0.75, 0.25, 0.5], ["P", "2c", 0.25, 0.25, 0.2777]], "relaxed_in": "r²SCAN", "starting_structure": "a calculated one from the Alexandria database"}, "ground_state": {"method": "r²SCAN", "program": "dft", "energy_above_hull_meV_per_atom": 15, "magnetic_order": "none"}, "notes_on_the_results": {"notes": ["Two bands meet at the valence top, to within 5 meV.", "The remaining notes are on the crystal's structure and ground state.", "At its size, the gap in r²SCAN is typically 20 to 40% too narrow, by our tests, and can be under half the real one."]}, "run_times": {"this_property": ["r²SCAN single point with band energies, 6 runs (6 atoms, 294 k-points): from 7 s (bands at 75 k-points) to 15 s (bands at 320 k-points) on 4 vCPUs (Intel Xeon), summing to 64 s.", "BoltzTraP2, band interpolation and Boltzmann transport (6 atoms, 6 bands, 762 irreducible k-points): 49 s on 4 vCPUs (AMD EPYC).", "Together these used 7.5 vCPU-minutes."]}}